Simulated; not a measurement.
{"step": "Al(CH3CH(CH2)CH3)Cl* → Al(CH3CH(CH2)CH3)* + Cl*", "abbreviations": {"CH3CH(CH2)CH3": "isobutyl, C4H9"}, "face": "θ-CuAl₂(101)", "about": "Part of a network of reactions for the thermal atomic layer deposition of CuAl2 on itself. The slab was cut from the crystal at rev-vdW-DF2's lattice (a = 6.044, c = 4.870 Å), and is 6.3 Å thick, with its lowest 42% of atoms held and Al and Cu outermost. In rev-vdW-DF2 its surface energy is 20% above that of the lowest face that was tried, (001), at chemical potentials midway between those of the film's equilibria with its two neighbouring solids. In rev-vdW-DF2's tests of this slab with Cl, CO and an adatom, a finer k-mesh than the energies' moved an energy of adsorption by up to 0.03 eV (2.5%), a wider cell (where the site was the same) by 0.01 eV (1.1%), and more held layers by 0.11 eV (10.4%), where the percentages are of those energies' mean size. By rev-vdW-DF2's static energies this ending would take up more Al even at the film's Al-poor limit, so a lone fragment here binds to a face that would probably be partly covered. The film is taken to be this form of the crystal, though it may grow in another, or be amorphous.", "method": "Plane-wave PAW DFT in our DFT code. rev-vdW-DF2 made the structures and vibrations, from starts that learned potentials proposed, and r²SCAN+rVV10, optB88-vdW and RPBE are single points on those structures. optB88-vdW is close kin to rev-vdW-DF2, so their agreement shows little, and RPBE has no dispersion, so it binds large fragments too weakly. A star marks what is adsorbed. Each fragment is alone in its cell on a clean face, where a film that grows is crowded and rough. Energies are electronic, with no zero-point energy unless they say so. The slab is Al48Cu24, with its lowest 30 atoms held, in a cell of 1.41 nm² by 25 Å, with a dipole correction. Its k-mesh is 2×2 shifted for structures and 3×3 shifted for energies, which are extrapolated from a Gaussian smearing of 0.2 eV. Each energy had a search for lower electronic states. rev-vdW-DF2's also tested for a magnet, and the other methods have spin only where it found one. Wavenumbers are with the slab held still, so by the reduced mass the stretch of a bond to one of its atoms is too low, by up to about half where that atom is much the lighter. Reactants and products are each at their lowest found, and apart, from runs that aren't among those timed here. Atoms count as bonded within 1.22 times the sum of their covalent radii plus 0.1 Å, and hollows of different stacking aren't told apart.", "search": "The learned potential PET-MAD began 18 scans and 40 guesses with the bonds half made, and refined the lowest, which it also tried at 24 other places. Another learned potential climbed from 32 copies of the lowest tops. DFT tried 5 of the lowest paths, and a lower one may exist. Moves between sites and conformers are taken to be faster than the step. One calculator jumped between all these structures, which is the likely cause of any warning on its trajectory's energy.", "known_errors": ["Against 15 barriers of small molecules on Ru, Rh, Ir and NiAl, derived from measurements (three are those of functionals that match molecular beams, one of them RPBE), the mean absolute error was 0.41 eV (46% of the mean size) in rev-vdW-DF2, 0.50 (55%) in r²SCAN+rVV10, 0.35 (39%) in optB88-vdW and 0.16 (18%) in RPBE. On average rev-vdW-DF2 put the 7 from the gas 0.56 eV (77%) too low, the 5 splittings on the surface 0.29 eV (31%) too low and the 3 recombinations 0.28 eV (22%) too high. In rev-vdW-DF2, 29 differences between them of over 0.2 eV (0.87 on average) were 58% off, and 86% had the right sign. So rev-vdW-DF2 missed our pass mark (0.2 eV and 25%, with differences under 50% off and 85% right in sign). RPBE met it. Trends between faces are barely tested. No measured case had a halogen, a precursor or a large ligand, or was on Mo or a silicide.", "In all 26 whole reactions that were checked against tabulated enthalpies (of metal halides, carbonyls and RuO₄), all four methods put the way from the gaseous precursor to the film too far uphill, by a mean 1.6 to 1.9 eV a molecule (47% to 57% of the mean size). Their spread doesn't show this error, and how it's shared among the steps is unknown.", "A random 162 steps were searched again on PET-MAD alone, about three times as hard and from another seed. In rev-vdW-DF2 its top was over 0.1 eV lower (about 14% of a typical barrier) in 24, and that much higher in 11. Only 10 of the lower ones were converged saddles that lead to the products, and those were at most 0.5 eV lower.", "As a test of the program alone, VASP made r²SCAN+rVV10 single points on the same structures for 1099 steps of smaller fragments without spin. Its barriers differed from our DFT code's by a mean 0.004 eV (0.6% of their mean size), and by at most 0.03."], "outcome": "The top is a saddle that was converged on DFT's forces, with a negative curvature along its mode. DFT relaxations from its two sides gave the structures before and after it. Those could stop at 0.05 eV/Å, so either may be a shelf and no true minimum.", "top_above_the_reactants_eV": {"rev-vdW-DF2": 0.36, "r²SCAN+rVV10": 0.23, "optB88-vdW": 0.37, "RPBE": 0.34, "range": "0.14 eV, 43% of their mean size (0.14 eV without RPBE)"}, "reaction_energy_eV": {"rev-vdW-DF2": 0.02, "r²SCAN+rVV10": -0.17, "optB88-vdW": 0.13, "RPBE": -0.11, "range": "0.30 eV, 279% of their mean size (0.30 eV without RPBE)", "signs": "differ"}, "rates": {"about": "By transition-state theory, at kT/h over the highest in free energy of the top and the two sides, with no tunnelling, diffusion or count of equivalent paths. Where two fragments meet, a constant is per site, and is to be multiplied by both coverages. The adsorbate's atoms vibrate harmonically on a rigid slab, with imaginary modes and those under 50 cm⁻¹ raised to that, which understates the entropy of what is loosely bound.", "°C": [200, 300, 400], "forward": {"rev-vdW-DF2_zero_point_change_to_the_top_eV": -0.01, "rev-vdW-DF2_prefactor_over_the_top_at_300_°C_per_s": "4.8e+12", "log10_rate_constant_per_s": {"rev-vdW-DF2": [8.9, 9.6, 10.1], "r²SCAN+rVV10": [10.3, 10.8, 11.1], "optB88-vdW": [8.8, 9.5, 10.0], "RPBE": [9.1, 9.8, 10.2], "range": [1.5, 1.3, 1.1], "range_without_RPBE": [1.5, 1.3, 1.1]}}, "backward": {"rev-vdW-DF2_zero_point_change_to_the_top_eV": 0.0, "rev-vdW-DF2_prefactor_over_the_top_at_300_°C_per_s": "5.5e+12", "log10_rate_constant_per_s": {"rev-vdW-DF2": [9.1, 9.8, 10.2], "r²SCAN+rVV10": [8.5, 9.3, 9.8], "optB88-vdW": [10.1, 10.6, 10.9], "RPBE": [7.9, 8.8, 9.4], "range": [2.2, 1.8, 1.5], "range_without_RPBE": [1.6, 1.3, 1.1]}}}, "in_rev-vdW-DF2": {"apart": {"Al(CH3CH(CH2)CH3)Cl*": "Al to 1 Al and 1 Cu; Cl to 1 Al", "Al(CH3CH(CH2)CH3)*": "Al to 5 Al and 1 Cu", "Cl*": "Cl to 1 Al and 1 Cu"}, "along_the_path": {"before": {"eV_against_the_top_on_the_structures_mesh": -0.14, "parting_Al1–Cl15_Å": 2.38, "bonded": "Al to 2 Al and 1 Cu; Cl to 1 Al"}, "top": {"eV_against_the_top_on_the_structures_mesh": 0.0, "parting_Al1–Cl15_Å": 3.25, "bonded": "Al to 2 Al and 1 Cu; Cl to 1 Al"}, "after": {"eV_against_the_top_on_the_structures_mesh": -0.03, "parting_Al1–Cl15_Å": 4.03, "bonded": "Al to 2 Al and 1 Cu; Cl to 1 Al and 1 Cu"}}, "at_the_top": {"bonds_to_the_slab_Å": {"Al1–Cu(s)": [2.31], "Al1–Al(s)": [2.84, 2.93], "Cl15–Al(s)": [2.19]}, "own_bonds_Å": {"Al1–C2": 1.98, "C2–C5": 1.54, "C5–C7": 1.53, "C5–C11": 1.53}, "bader_charge_e": -0.13, "bader_charges_e": {"Al1": 1.37, "C2": -0.69, "C5": 0.09, "C7": 0.01, "C11": 0.02, "Cl15": -0.82}, "work_function_eV": {"clean": 4.6, "with_it": 4.33}, "d_band_centre_of_the_bonded_atoms_when_clean_eV": -3.3, "largest_move_of_a_slab_atom_Å": 0.13, "wavenumbers_cm-1": "56i 18i 43 49 57 63 74 114 134 219 238 271 278 342 359 486 591 649 790 898 941 947 994 999 1145 1162 1178 1282 1312 1349 1365 1387 1422 1436 1440 1451 2880 2894 2910 2912 2964 2970 2980 3002 3007", "structure_Å": "Al1 0.00 0.00 1.64; C2 0.04 0.29 3.59; H3 -1.02 0.37 3.88; H4 0.42 -0.65 4.05; C5 0.83 1.50 4.10; H6 0.66 1.58 5.19; C7 0.34 2.80 3.46; H8 0.54 2.79 2.37; H9 -0.74 2.94 3.59; H10 0.86 3.68 3.87; C11 2.34 1.31 3.89; H12 2.91 2.17 4.28; H13 2.57 1.23 2.81; H14 2.70 0.40 4.38; Cl15 1.60 -2.80 2.01; Al(s) 1.37 0.75 -0.73; Cu(s) -0.71 -0.84 -0.39; Al(s) -2.08 1.25 -0.02; Al(s) 0.94 -2.59 -0.08"}}, "run_times": ["a search for a fragment's poses with the learned potential PET-MAD (87 atoms): 968 s on 16 vCPUs (Intel Xeon).", "a search for a step's saddles with the learned potential PET-MAD (87 atoms): 872 s on 16 vCPUs (Intel Xeon).", "rev-vdW-DF2 search for a saddle and its ends in our DFT code, with the learned potential PET-MAD choosing the steps, 2 runs (87 atoms): 295 to 957 s each on 16 vCPUs (AMD EPYC).", "rev-vdW-DF2 relaxation of a slab in our DFT code (72 atoms): 53 s on 16 vCPUs (Intel Xeon).", "rev-vdW-DF2 single point on a slab in our DFT code, with a search for lower electronic states, 3 runs (72 to 87 atoms): 18 to 295 s each on 16 vCPUs (AMD EPYC, Intel Xeon).", "r²SCAN+rVV10 single point on a slab in our DFT code, with a search for lower electronic states, 2 runs (72 to 87 atoms): 155 to 322 s each on 16 vCPUs (AMD EPYC, Intel Xeon).", "optB88-vdW single point on a slab in our DFT code, with a search for lower electronic states, 2 runs (72 to 87 atoms): 32 to 103 s each on 16 vCPUs (Intel Xeon).", "RPBE single point on a slab in our DFT code, with a search for lower electronic states, 2 runs (72 to 87 atoms): 27 to 49 s each on 16 vCPUs (AMD EPYC).", "searches for saddles and their ends with a learned potential, and not DFT (87 atoms): 7 s on one shared H100.", "rev-vdW-DF2 force constants of an adsorbate by finite differences in our DFT code, 3 runs (87 atoms): 534 to 813 s each on 16 vCPUs (AMD EPYC, Intel Xeon)."]}